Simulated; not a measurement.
{"formula": "CaRu2", "space_group": "Cmcm", "property": "electric field gradients and quadrupole couplings", "method": {"name": "r²SCAN", "program": "dft", "known_error": "In our tests on 74 crystals, 83 quadrupole couplings of various elements lay typically 10% from the measured ones, and within 25% four times in five, though small ones can be far off."}, "notes": ["The gradients are for atoms at rest. Vzz is the tensor's principal value of largest size. A coupling is the size of eQVzz/h, for the isotope's tabulated quadrupole moment Q (Stone, IAEA, INDC(NDS)-0833, 2021). A site's number counts its element's sites in the structure's order."], "caution": "Some of these results are doubtful; see the notes after them.", "values": {"sites": {"Ca": {"Vzz_1e21_V_per_m2": 0.55, "asymmetry": 0.12, "Vzz_axis": "at 28° to its shortest bond (to Ru)", "isotope": "43Ca", "quadrupole_coupling_size_MHz": 0.539, "highest_NQR_line_MHz": 0.115}, "Ru1": {"Vzz_1e21_V_per_m2": 5.46, "asymmetry": 0.64, "isotope": "101Ru", "quadrupole_coupling_size_MHz": 60.8, "highest_NQR_line_MHz": 17.1}, "Ru2": {"Vzz_1e21_V_per_m2": -2.46, "asymmetry": 0.27, "isotope": "101Ru", "quadrupole_coupling_size_MHz": 27.4, "highest_NQR_line_MHz": 8.09}, "Ru3": {"Vzz_1e21_V_per_m2": -4.33, "asymmetry": 0.01, "isotope": "101Ru", "quadrupole_coupling_size_MHz": 48.2, "highest_NQR_line_MHz": 14.5}}}, "structure": {"cell": {"a": 5.334, "b": 9.04, "c": 8.765}, "sites": [["Ca", "8f", 0, 0.3375, 0.066], ["Ru", "4a", 0, 0, 0], ["Ru", "4c", 0, 0.8111, 0.25], ["Ru", "8g", 0.2388, 0.0871, 0.25]], "relaxed_in": "r²SCAN", "starting_structure": "a calculated one from the Alexandria database"}, "ground_state": {"method": "r²SCAN", "program": "dft", "energy_above_hull_meV_per_atom": 68, "magnetic_order": "none", "kind_of_order_is_decided_in_this_method": false}, "notes_on_the_results": {"notes": ["Among the atoms of Ca, Vzz lies along 2 different directions.", "At Ru1, Ru2 and Ru3, a coarser mesh of k-points may change the gradient by up to a quarter, or by 0.04 × 10²¹ V/m² where it is small.", "The remaining notes are on the crystal's structure and ground state.", "The crystal's relaxation began in space group P6_3/mmc with 12 atoms in the primitive cell, and didn't keep that symmetry.", "The magnetic order is undecided, since the lowest states are too close to rank with confidence."]}, "run_times": {"this_property": ["r²SCAN single point with electric field gradients, 2 runs (24 atoms): 18 s (224 k-points) and 71 s (450 k-points) on 16 vCPUs."]}}